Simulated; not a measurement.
{"material": "Cr(110) on LiTaO₃(11−20) (lithium niobate structure)", "family": "metal films on oxides and halides", "design": {"metal": "Cr(110)", "substrate": "LiTaO3(11-20)"}, "interface": "Cr(110) on LiTaO₃(11−20) (lithium niobate structure)", "metal_structure": "bcc", "model": "A clean film on a clean face, at 0 K. It is strained to a common cell with at least six of its atoms to a layer, and never to a smaller one or a multiple of that, even where the two lattices match, so it usually meets the face at many different sites. The work of adhesion is the work to part them, or twice the metal's surface energy if that is less. The contact angle follows from it by the Young–Dupré equation.", "method": "r²SCAN+rVV10 with PAW, in our DFT code. The learned potential PET-MAD searched for the face's reconstruction and the film's placing, and DFT relaxed the lowest that it found, with the ceramic's lower half held and the film's outer layers rigid. There is no dipole correction. The search had left different reconstructions on the slab's top and its underside, and the film was laid on each. The first is the top's, and the second is the underside's, copied to the top. The work is counted from the more stable interface, which is the first, to the lower of the two bare slabs and of the two free films. The structures, the distances and the work before the sides relax are that interface's. The ceramic's surface energy is that of a slab with the lower of those two reconstructions on both sides, by r²SCAN+rVV10 in our DFT code, with its own PAW datasets and a smooth cutoff centred on 540 eV. Each material's crystal, the ceramic's surface energy and the metal's were calculated once beforehand, and aren't among this design's timed runs. The crystals are from our DFT code, and a surface energy whose method isn't given above is from our DFT code.", "check_against_measurements": {"summary": "The work of adhesion was compared with published wetting, mostly read at second hand (Harding 1970, Ogino 1973, Li 1992, Gladkikh 2015, and others). Nearly all is of liquid drops, whose works were divided by 0.78, the median ratio of the liquids' measured tensions to the calculated surface energies. On 46 pairs, changes were 0.73 J/m² off, against 0.84 for predicting none, but changes of substrate alone were no better than predicting none, and Fe, Co and Ni on silica came out about 1 J/m² too low. So the least change is supported only for a change of metal. A single contact angle, fitted to all pairs, does better, at 0.60. Pairs that reacted in the laboratory were left out, though some are allowed here, such as Ti on MgO. The angle was not scored, and the height and the barrier are unchecked. Three pairs that were found later, on Y₂O₃ and BaTiO₃, were missed by 0.4 to 0.6 J/m², and leave those figures nearly as they are. Only 16 of the listed crystals were compared, so the rest are unchecked, as are films of Sb, Bi and compounds.", "properties": {"work of adhesion": {"bar": "missed, with an error in a change of 0.73 J/m² where at most 0.45 was allowed, and 73% of signs right where 80% were needed", "least_change_taken_as_resolved": "0.8 J/m²"}}, "failed": {"a work of adhesion's change between two substrates": "an error in a change of 0.68 J/m², against a bar of 0.45 and 0.60 for predicting no change"}}, "warnings": ["A barrier below about 1 eV may be no barrier at all, since r²SCAN's Fermi level stops near its own conduction edge, which lies up to 0.8 eV below HSE06's.", "This method makes chromium far too magnetic, with 2.4 to 2.8 μB inside test films and a lattice constant of 2.945 Å in our DFT code, and 2.7 μB and 2.950 Å for the crystal in VASP, against a measured 0.62 μB and 2.884 Å (as quoted by Harris-Lee et al. 2021, arXiv:2103.02532). Held nonmagnetic, in cells of other strains, its surface energy was a quarter higher, and its work to part about 0.1 J/m² higher on three oxides and 1.0 higher on one nitride. So its values needn't be real chromium's.", "The pair was screened for reactions by a potential with no spin, which can miss this metal's.", "There is no Hubbard U, and no spin unless the metal is a magnet, so electrons that pass to the oxide's cations are poorly described."], "caution": "Some of these results are doubtful; see the notes after them.", "work_of_adhesion_J_per_m2": 1.8, "work_to_part_J_per_m2": 1.8, "work_to_part_before_sides_relax_J_per_m2": 3.82, "work_to_part_by_PET_MAD_J_per_m2": null, "given_back_as_sides_relax_J_per_m2": null, "contact_angle_degrees": 115, "metal_surface_energy_J_per_m2": 3.13, "ceramic_surface_energy_mean_of_both_faces_J_per_m2": 1.48, "first_layer_above_highest_ceramic_atom_angstrom": 1.36, "first_layer_to_nearest_ceramic_atom": {"Cr–O": {"least_angstrom": 1.94, "mean_angstrom": 2.23, "film_atoms": 20, "film_atoms_near_the_least": 17, "near_means_within_angstrom": 0.35}, "Cr–Li": {"least_angstrom": 2.65, "mean_angstrom": 3.23, "film_atoms": 20, "film_atoms_near_the_least": 7, "near_means_within_angstrom": 0.35}, "Cr–Ta": {"least_angstrom": 2.59, "mean_angstrom": 3.12, "film_atoms": 20, "film_atoms_near_the_least": 7, "near_means_within_angstrom": 0.35}}, "in_the_top_angstrom_of_a_cell_of_the_bare_face": "3 O, 2 Li and 1 Ta, for the reconstruction under the film", "area_angstrom2": 121.9, "film_principal_strains": [0.048, -0.0514], "angle_as_laid_between_film_shortest_in_plane_bond_and_face_shortest_repeat_degrees": 8.7, "k_mesh": [4, 2, 1], "electron_barrier_with_HSE06_edges_eV": 0.81, "ceramic_HSE06_gap_on_its_mesh_eV": 5.5, "barrier_range_over_the_middle_atoms_eV": 0.67, "barrier_definition": "The bulk's HSE06 conduction edge, lined up on the electrostatic potential at the slab's middle atoms, less the slab's r²SCAN+rVV10 Fermi level. The range is the span of those atoms' line-ups. That span is between single sites of a thin, relaxed slab, and isn't the mean's error. In 173 test designs the innermost atoms alone moved the mean by at most about 0.25 eV.", "crystals": ["LiTaO₃ is indexed in R3c, with a = 5.116 Å, c = 13.763 Å, as DFT relaxed it. It started from the Crystallography Open Database's entry 2101846, which PET-MAD relaxed first."], "structure_relaxed_by_PET_MAD": {"cell_angstrom": [[-7.479, 0.0, 0.0], [-1.444, -16.305, 0.0], [0.0, 0.0, 28.876]], "elements": ["O", "O", "O", "O", "O", "O", "O", "O", "O", "Li", "Li", "Li", "Li", "Li", "Li", "Ta", "Ta", "Ta", "Ta", "Ta", "Ta", "O", "O", "O", "O", "O", "O", "O", "O", "O", "O", "O", "O", "O", "O", "O", "O", "O", "O", "Li", "Li", "Li", "Li", "Li", "Li", "Ta", "Ta", "Ta", "Ta", "Ta", "Ta", "O", "O", "O", "O", "O", "O", "O", "O", "O", "O", "O", "O", "O", "O", "O", "O", "O", "O", "Li", "Li", "Li", "Li", "Li", "Li", "Ta", "Ta", "Ta", "Ta", "Ta", "Ta", "O", "O", "O", "O", "O", "O", "O", "O", "O", "O", "O", "O", "O", "O", "O", "O", "O", "O", "Li", "Li", "Li", "Li", "Li", "Li", "Ta", "Ta", "Ta", "Ta", "Ta", "Ta", "O", "O", "O", "O", "O", "O", "O", "O", "O", "Cr", "Cr", "Cr", "Cr", "Cr", "Cr", "Cr", "Cr", "Cr", "Cr", "Cr", "Cr", "Cr", "Cr", "Cr", "Cr", "Cr", "Cr", "Cr", "Cr", "Cr", "Cr", "Cr", "Cr", "Cr", "Cr", "Cr", "Cr", "Cr", "Cr", "Cr", "Cr", "Cr", "Cr", "Cr", "Cr", "Cr", "Cr", "Cr", "Cr", "Cr", "Cr", "Cr", "Cr", "Cr", "Cr", "Cr", "Cr", "Cr", "Cr", "Cr", "Cr", "Cr", "Cr", "Cr", "Cr", "Cr", "Cr", "Cr", "Cr", "Cr", "Cr", "Cr", "Cr", "Cr", "Cr", "Cr", "Cr", "Cr", "Cr", "Cr", "Cr", "Cr", "Cr", "Cr", "Cr", "Cr", "Cr", "Cr", "Cr"], "positions_angstrom": [[-6.428, -10.724, 5.868], [-5.947, -5.289, 5.868], [-6.91, -16.158, 5.868], [-1.054, -5.984, 6.548], [-0.573, -0.55, 6.548], [-1.536, -11.419, 6.548], [-8.168, -8.505, 6.185], [-7.687, -3.07, 6.185], [-8.65, -13.94, 6.185], [-7.184, -6.953, 5.5], [-6.702, -1.518, 5.5], [-7.665, -12.388, 5.5], [-4.516, -5.701, 7.16], [-4.035, -0.266, 7.16], [-4.997, -11.136, 7.16], [-1.928, -7.529, 7.436], [-1.447, -2.094, 7.436], [-2.41, -12.964, 7.436], [-7.628, -10.15, 7.097], [-7.146, -4.715, 7.097], [-8.109, -15.585, 7.097], [-3.704, -7.388, 7.128], [-3.223, -1.953, 7.128], [-4.186, -12.823, 7.128], [-6.279, -6.158, 8.332], [-5.798, -0.723, 8.332], [-6.76, -11.593, 8.332], [-1.874, -9.339, 8.319], [-1.393, -3.904, 8.319], [-2.356, -14.774, 8.319], [-1.606, -6.696, 9.078], [-1.125, -1.261, 9.078], [-2.088, -12.131, 9.078], [-6.71, -9.068, 8.541], [-6.229, -3.633, 8.541], [-7.192, -14.503, 8.541], [-4.372, -10.392, 9.152], [-3.891, -4.957, 9.152], [-4.853, -15.827, 9.152], [-5.259, -7.844, 8.436], [-4.778, -2.41, 8.436], [-5.741, -13.279, 8.436], [-8.123, -8.188, 9.97], [-7.641, -2.754, 9.97], [-8.604, -13.624, 9.97], [-6.298, -10.577, 9.916], [-5.816, -5.142, 9.916], [-6.779, -16.012, 9.916], [-2.632, -10.341, 9.919], [-2.151, -4.906, 9.919], [-3.113, -15.776, 9.919], [-8.1, -10.352, 10.551], [-7.619, -4.917, 10.551], [-8.581, -15.787, 10.551], [-2.758, -8.691, 10.812], [-2.277, -3.256, 10.812], [-3.24, -14.126, 10.812], [-5.421, -6.732, 10.888], [-4.932, -1.302, 10.908], [-5.876, -12.194, 10.856], [-5.678, -9.433, 11.472], [-5.161, -4.041, 11.491], [-6.137, -14.893, 11.466], [-2.517, -5.904, 11.552], [-2.007, -0.494, 11.56], [-3.041, -11.392, 11.543], [-7.862, -7.616, 11.837], [-7.377, -2.255, 11.869], [-8.344, -13.151, 11.848], [-8.011, -5.4, 12.442], [-7.513, -0.016, 12.407], [-8.404, -10.788, 12.529], [-4.139, -5.421, 12.511], [-3.716, -0.067, 12.335], [-4.735, -10.869, 12.478], [-2.325, -7.729, 12.439], [-1.842, -2.318, 12.467], [-2.792, -13.108, 12.461], [-6.041, -7.808, 12.408], [-5.538, -2.432, 12.412], [-6.504, -13.239, 12.378], [-4.139, -7.537, 13.046], [-3.656, -2.179, 13.079], [-4.588, -13.143, 13.074], [-6.398, -6.082, 13.599], [-5.907, -0.65, 13.478], [-6.686, -11.529, 13.427], [-1.919, -9.294, 13.439], [-1.486, -3.902, 13.482], [-2.294, -14.677, 13.748], [-1.674, -6.618, 14.053], [-1.212, -1.213, 14.07], [-2.146, -12.028, 13.993], [-6.398, -8.705, 14.118], [-5.879, -3.31, 14.155], [-6.898, -14.181, 14.154], [-4.357, -10.363, 14.303], [-3.911, -4.939, 14.493], [-4.863, -15.921, 14.182], [-4.372, -8.191, 14.797], [-4.008, -2.692, 14.918], [-5.122, -13.343, 14.859], [-8.256, -8.212, 14.799], [-7.46, -2.48, 14.891], [-8.651, -13.419, 14.894], [-6.216, -10.437, 15.049], [-5.744, -5.104, 15.086], [-6.685, -15.934, 14.923], [-2.592, -10.447, 15.128], [-2.016, -5.064, 15.091], [-3.12, -15.895, 15.003], [-8.098, -10.218, 15.463], [-7.7, -4.331, 15.744], [-8.389, -16.362, 15.99], [-2.788, -8.579, 15.861], [-2.556, -3.258, 16.15], [-4.154, -14.43, 16.108], [-4.936, -6.981, 16.084], [-4.419, -1.068, 16.089], [-6.098, -12.238, 16.125], [-12.982, -8.531, 17.439], [-7.902, -10.099, 17.439], [-10.282, -11.749, 17.552], [-7.757, -14.98, 17.437], [-12.712, -13.449, 17.459], [-9.81, -16.644, 17.412], [-7.24, -20.005, 17.618], [-12.304, -18.34, 17.464], [-9.522, -21.709, 17.425], [-10.715, -7.017, 17.234], [-5.666, -6.075, 17.58], [-8.023, -7.734, 17.622], [-10.459, -9.453, 17.566], [-7.646, -12.687, 17.437], [-12.812, -10.927, 17.446], [-10.2, -14.303, 17.425], [-7.4, -17.547, 17.408], [-12.497, -15.898, 17.369], [-9.863, -19.309, 17.375], [-12.184, -20.844, 17.479], [-6.865, -6.958, 19.382], [-9.251, -8.552, 19.381], [-11.66, -10.19, 19.414], [-8.928, -13.459, 19.382], [-6.565, -11.831, 19.373], [-11.322, -15.122, 19.346], [-8.642, -18.348, 19.355], [-13.737, -16.707, 19.307], [-10.964, -20.016, 19.313], [-13.363, -21.624, 19.402], [-11.782, -7.76, 19.345], [-6.68, -9.401, 19.366], [-9.073, -11.012, 19.354], [-6.371, -14.287, 19.317], [-11.506, -12.648, 19.357], [-8.778, -15.898, 19.376], [-13.528, -19.17, 19.344], [-11.166, -17.543, 19.312], [-8.462, -20.782, 19.391], [-9.426, -6.12, 19.351], [-12.988, -8.573, 21.294], [-7.897, -10.203, 21.294], [-10.285, -11.834, 21.294], [-7.582, -15.095, 21.294], [-12.673, -13.464, 21.294], [-9.97, -16.725, 21.294], [-7.267, -19.986, 21.294], [-12.358, -18.356, 21.294], [-9.656, -21.617, 21.294], [-10.6, -6.942, 21.294], [-5.666, -6.127, 21.294], [-8.054, -7.758, 21.294], [-10.442, -9.388, 21.294], [-7.739, -12.649, 21.294], [-12.83, -11.018, 21.294], [-10.128, -14.279, 21.294], [-7.425, -17.54, 21.294], [-12.516, -15.91, 21.294], [-9.813, -19.171, 21.294], [-12.201, -20.801, 21.294], [-6.86, -6.942, 23.376], [-9.248, -8.573, 23.376], [-11.636, -10.203, 23.376], [-8.933, -13.464, 23.376], [-6.545, -11.834, 23.376], [-11.322, -15.095, 23.376], [-8.619, -18.356, 23.376], [-13.71, -16.725, 23.376], [-11.007, -19.986, 23.376], [-13.395, -21.617, 23.376], [-11.794, -7.758, 23.376], [-6.702, -9.388, 23.376], [-9.091, -11.018, 23.376], [-6.388, -14.279, 23.376], [-11.479, -12.649, 23.376], [-8.776, -15.91, 23.376], [-13.552, -19.171, 23.376], [-11.164, -17.54, 23.376], [-8.461, -20.801, 23.376], [-9.405, -6.127, 23.376]]}, "structure_relaxed_by_DFT": {"cell_angstrom": [[-7.479, 0.0, 0.0], [-1.444, -16.305, 0.0], [0.0, 0.0, 28.876]], "elements": ["O", "O", "O", "O", "O", "O", "O", "O", "O", "Li", "Li", "Li", "Li", "Li", "Li", "Ta", "Ta", "Ta", "Ta", "Ta", "Ta", "O", "O", "O", "O", "O", "O", "O", "O", "O", "O", "O", "O", "O", "O", "O", "O", "O", "O", "Li", "Li", "Li", "Li", "Li", "Li", "Ta", "Ta", "Ta", "Ta", "Ta", "Ta", "O", "O", "O", "O", "O", "O", "O", "O", "O", "O", "O", "O", "O", "O", "O", "O", "O", "O", "Li", "Li", "Li", "Li", "Li", "Li", "Ta", "Ta", "Ta", "Ta", "Ta", "Ta", "O", "O", "O", "O", "O", "O", "O", "O", "O", "O", "O", "O", "O", "O", "O", "O", "O", "O", "Li", "Li", "Li", "Li", "Li", "Li", "Ta", "Ta", "Ta", "Ta", "Ta", "Ta", "O", "O", "O", "O", "O", "O", "O", "O", "O", "Cr", "Cr", "Cr", "Cr", "Cr", "Cr", "Cr", "Cr", "Cr", "Cr", "Cr", "Cr", "Cr", "Cr", "Cr", "Cr", "Cr", "Cr", "Cr", "Cr", "Cr", "Cr", "Cr", "Cr", "Cr", "Cr", "Cr", "Cr", "Cr", "Cr", "Cr", "Cr", "Cr", "Cr", "Cr", "Cr", "Cr", "Cr", "Cr", "Cr", "Cr", "Cr", "Cr", "Cr", "Cr", "Cr", "Cr", "Cr", "Cr", "Cr", "Cr", "Cr", "Cr", "Cr", "Cr", "Cr", "Cr", "Cr", "Cr", "Cr", "Cr", "Cr", "Cr", "Cr", "Cr", "Cr", "Cr", "Cr", "Cr", "Cr", "Cr", "Cr", "Cr", "Cr", "Cr", "Cr", "Cr", "Cr", "Cr", "Cr"], "positions_angstrom": [[-6.428, -10.724, 5.868], [-5.947, -5.289, 5.868], [-6.91, -16.158, 5.868], [-1.054, -5.984, 6.548], [-0.573, -0.55, 6.548], [-1.536, -11.419, 6.548], [-8.168, -8.505, 6.185], [-7.687, -3.07, 6.185], [-8.65, -13.94, 6.185], [-7.184, -6.953, 5.5], [-6.702, -1.518, 5.5], [-7.665, -12.388, 5.5], [-4.516, -5.701, 7.16], [-4.035, -0.266, 7.16], [-4.997, -11.136, 7.16], [-1.928, -7.529, 7.436], [-1.447, -2.094, 7.436], [-2.41, -12.964, 7.436], [-7.628, -10.15, 7.097], [-7.146, -4.715, 7.097], [-8.109, -15.585, 7.097], [-3.704, -7.388, 7.128], [-3.223, -1.953, 7.128], [-4.186, -12.823, 7.128], [-6.279, -6.158, 8.332], [-5.798, -0.723, 8.332], [-6.76, -11.593, 8.332], [-1.874, -9.339, 8.319], [-1.393, -3.904, 8.319], [-2.356, -14.774, 8.319], [-1.606, -6.696, 9.078], [-1.125, -1.261, 9.078], [-2.088, -12.131, 9.078], [-6.71, -9.068, 8.541], [-6.229, -3.633, 8.541], [-7.192, -14.503, 8.541], [-4.372, -10.392, 9.152], [-3.891, -4.957, 9.152], [-4.853, -15.827, 9.152], [-5.259, -7.844, 8.436], [-4.778, -2.41, 8.436], [-5.741, -13.279, 8.436], [-8.123, -8.188, 9.97], [-7.641, -2.754, 9.97], [-8.604, -13.624, 9.97], [-6.298, -10.577, 9.916], [-5.816, -5.142, 9.916], [-6.779, -16.012, 9.916], [-2.632, -10.341, 9.919], [-2.151, -4.906, 9.919], [-3.113, -15.776, 9.919], [-8.1, -10.352, 10.551], [-7.619, -4.917, 10.551], [-8.581, -15.787, 10.551], [-2.758, -8.691, 10.812], [-2.277, -3.256, 10.812], [-3.24, -14.126, 10.812], [-5.408, -6.762, 10.827], [-4.939, -1.338, 10.825], [-5.895, -12.198, 10.848], [-5.661, -9.46, 11.47], [-5.16, -4.052, 11.469], [-6.113, -14.915, 11.462], [-2.511, -5.899, 11.532], [-2.016, -0.466, 11.556], [-3.013, -11.386, 11.522], [-7.849, -7.632, 11.812], [-7.39, -2.26, 11.812], [-8.333, -13.158, 11.826], [-8.013, -5.401, 12.455], [-7.574, 0.072, 12.471], [-8.479, -10.82, 12.506], [-4.137, -5.426, 12.491], [-3.699, -0.063, 12.396], [-4.659, -10.894, 12.445], [-2.31, -7.733, 12.445], [-1.841, -2.28, 12.459], [-2.772, -13.139, 12.5], [-6.023, -7.809, 12.379], [-5.562, -2.432, 12.375], [-6.502, -13.284, 12.386], [-4.127, -7.533, 13.024], [-3.673, -2.136, 13.026], [-4.601, -13.084, 13.072], [-6.338, -6.078, 13.486], [-5.923, -0.601, 13.316], [-6.758, -11.523, 13.409], [-1.918, -9.305, 13.41], [-1.475, -3.861, 13.45], [-2.298, -14.647, 13.714], [-1.677, -6.604, 14.002], [-1.181, -1.183, 14.047], [-2.111, -11.994, 13.962], [-6.342, -8.668, 14.115], [-5.916, -3.305, 14.093], [-6.894, -14.201, 14.126], [-4.353, -10.41, 14.301], [-3.91, -4.854, 14.363], [-4.859, -15.926, 14.28], [-4.415, -8.107, 14.808], [-3.988, -2.804, 14.817], [-5.158, -13.441, 14.861], [-8.282, -8.134, 14.91], [-7.603, -2.659, 14.838], [-8.575, -13.38, 14.846], [-6.222, -10.451, 14.927], [-5.76, -5.121, 15.032], [-6.686, -16.074, 14.848], [-2.552, -10.416, 15.12], [-2.06, -5.03, 15.03], [-3.066, -15.892, 15.096], [-8.073, -10.107, 15.434], [-7.67, -4.641, 15.493], [-8.384, -16.203, 15.97], [-2.855, -8.569, 15.786], [-2.465, -3.202, 16.066], [-4.075, -14.303, 16.129], [-4.928, -6.753, 16.038], [-4.646, -1.338, 15.858], [-5.962, -12.098, 16.077], [-12.974, -8.382, 17.45], [-7.899, -9.952, 17.424], [-10.22, -11.621, 17.6], [-7.592, -14.894, 17.456], [-12.618, -13.249, 17.502], [-9.794, -16.54, 17.487], [-7.201, -19.828, 17.612], [-12.293, -18.164, 17.343], [-9.4, -21.541, 17.384], [-10.604, -6.794, 17.172], [-5.608, -5.904, 17.648], [-7.999, -7.554, 17.652], [-10.37, -9.25, 17.6], [-7.68, -12.427, 17.464], [-12.804, -10.816, 17.55], [-10.13, -14.09, 17.464], [-7.333, -17.381, 17.406], [-12.376, -15.667, 17.471], [-9.815, -19.022, 17.538], [-12.103, -20.638, 17.539], [-6.807, -6.756, 19.629], [-9.211, -8.382, 19.608], [-11.605, -10.01, 19.614], [-8.876, -13.278, 19.588], [-6.497, -11.65, 19.6], [-11.264, -14.907, 19.582], [-8.559, -18.168, 19.586], [-13.645, -16.548, 19.533], [-10.957, -19.793, 19.593], [-13.315, -21.449, 19.617], [-11.736, -7.571, 19.586], [-6.64, -9.207, 19.594], [-9.035, -10.832, 19.61], [-6.328, -14.095, 19.56], [-11.434, -12.461, 19.6], [-8.71, -15.722, 19.586], [-13.488, -18.974, 19.568], [-11.116, -17.345, 19.559], [-8.414, -20.617, 19.611], [-9.363, -5.933, 19.577], [-12.934, -8.387, 21.678], [-7.843, -10.017, 21.678], [-10.231, -11.648, 21.678], [-7.528, -14.909, 21.678], [-12.62, -13.278, 21.678], [-9.917, -16.539, 21.678], [-7.214, -19.8, 21.678], [-12.305, -18.17, 21.678], [-9.602, -21.43, 21.678], [-10.546, -6.756, 21.678], [-5.612, -5.941, 21.678], [-8.001, -7.571, 21.678], [-10.389, -9.202, 21.678], [-7.686, -12.463, 21.678], [-12.777, -10.832, 21.678], [-10.074, -14.093, 21.678], [-7.371, -17.354, 21.678], [-12.462, -15.724, 21.678], [-9.759, -18.985, 21.678], [-12.148, -20.615, 21.678], [-6.806, -6.756, 23.761], [-9.195, -8.387, 23.761], [-11.583, -10.017, 23.761], [-8.88, -13.278, 23.761], [-6.492, -11.648, 23.761], [-11.268, -14.909, 23.761], [-8.565, -18.17, 23.761], [-13.656, -16.539, 23.761], [-10.953, -19.8, 23.761], [-13.342, -21.43, 23.761], [-11.74, -7.571, 23.761], [-6.649, -9.202, 23.761], [-9.037, -10.832, 23.761], [-6.334, -14.093, 23.761], [-11.425, -12.463, 23.761], [-8.722, -15.724, 23.761], [-13.499, -18.985, 23.761], [-11.111, -17.354, 23.761], [-8.408, -20.615, 23.761], [-9.352, -5.941, 23.761]]}, "notes_on_the_results": {"warnings": ["The film lies on a reconstruction that, when bare, is 0.26 J/m² above the other. The work to part assumes that the face has time to rebuild as it's bared, and would be 2.06 J/m² if it hadn't. A film that is laid cold may stay on the lower reconstruction, where it takes 1.48 J/m² to part.", "The face's reconstructions come from short searches, so the film or the bare face may prefer yet another."], "why_null": "work_to_part_by_PET_MAD_J_per_m2 and given_back_as_sides_relax_J_per_m2 weren't calculated for the slabs that give the work to part."}, "run_times": ["search of a film's placings with PET-MAD (200 atoms): 521 s on 16 vCPUs (AMD EPYC).", "r²SCAN+rVV10 relaxation of a slab in our DFT code (200 atoms): 4,635 s on 60 vCPUs (Intel Xeon).", "r²SCAN+rVV10 relaxation of a slab in our DFT code, 6 runs (80 to 120 atoms): 129 to 1,745 s each on 16 vCPUs (AMD EPYC, Intel Xeon).", "r²SCAN+rVV10 single point of a bare slab in our DFT code, 2 runs (120 atoms): 146 to 208 s each on 16 vCPUs (Intel Xeon).", "r²SCAN+rVV10 single point of a bare film, with spin, in our DFT code, 2 runs (80 atoms): 182 to 184 s each on 32 vCPUs (Intel Xeon).", "r²SCAN+rVV10 single point of a joined cell, with spin, in our DFT code, 2 runs (200 atoms): 315 to 682 s each on 32 vCPUs (AMD EPYC).", "r²SCAN+rVV10 single point of a crystal in our DFT code (10 atoms): 14 s on 16 vCPUs (Intel Xeon).", "HSE06 single point of a crystal in our DFT code (10 atoms): 11 s on 16 vCPUs (AMD EPYC).", "search of a film's placings with PET-MAD (200 atoms): 437 s on 16 vCPUs (AMD EPYC).", "r²SCAN+rVV10 relaxation of a joined cell, with spin, in our DFT code (200 atoms): 4,956 s on 32 vCPUs (AMD EPYC).", "relaxation in our DFT code, with no result as it ran out of memory: 995 s on 32 vCPUs (AMD EPYC).", "r²SCAN+rVV10 relaxation of a joined cell, with spin, in our DFT code (200 atoms): 2,713 s on 60 vCPUs (AMD EPYC).", "r²SCAN+rVV10 relaxation of a bare slab in our DFT code, 3 runs (120 atoms): 362 to 3,315 s each on 16 vCPUs (AMD EPYC, Intel Xeon).", "r²SCAN+rVV10 relaxation of a bare film, with spin, in our DFT code, 3 runs (80 atoms): 358 to 1,185 s each on 32 vCPUs (AMD EPYC, Intel Xeon)."]}